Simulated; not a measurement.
{"formula": "RbAmTe2", "space_group": "R-3m", "property": "band gap", "method": {"name": "HSE06, without phonons or spin–orbit coupling", "program": "our DFT code", "known_error": "We have no test on such magnets, and in our tests on four magnetic dioxides of actinides HSE06 missed the measured gap by 0.3 eV on average."}, "notes": ["The least direct gap is taken within one spin.", "With americium this gap may depend on the code: in our one test, of its diiodide, VASP's was 0.4 eV narrower than our DFT code's.", "HSE06's band edges were sought on its k-mesh, at points where the ground state's bands lie at or near their edges, and where its own levels pointed to a narrower gap. So a place that symmetry doesn't fix is usually taken from those bands, and is only rough.", "HSE06 with spin–orbit coupling isn't set up here for magnets.", "Spin–orbit coupling, which is left out, splits a partly filled f shell, and may change this gap markedly.", "Coordinates of k are in the reciprocal axes of the conventional cell.", "The remaining notes are on the crystal's structure and ground state.", "Nearly all the compounds of Am from which the hull is built are copies of like elements' compounds, so a missing competing phase is likelier than usual.", "A partly filled 5f shell has several states in r²SCAN, and a calculation can end in one that is up to 0.1 eV per atom above the lowest, with another gap and another ranking of the magnetic orders. In our tests, r²SCAN's volumes for metals with moments on americium ran from 4 to 15% too large. In our tests against measurement, r²SCAN bound trivalent americium too weakly, by about 0.8 eV for each Am atom, and tetravalent by 0.4. So it can make americium divalent where it really isn't.", "The ground state's moments on americium are the spins alone, without the orbital moments that spin–orbit coupling brings. In trivalent americium, the usual kind, the orbital moment cancels the spin, so americium may really have no moment.", "DFT can miss strong correlation in the 5f bands of americium, so the real states at the Fermi level may be quite different.", "r²SCAN+rVV10 can give a metal moments that are too large, or that the real one lacks, and can choose the wrong order."], "caution": "The crystal's structure or ground state is in some doubt; see the notes after the results.", "structure": {"cell": {"a": 4.632, "c": 24.922}, "sites": [["Rb", "3a", 0, 0, 0], ["Am", "3b", 0, 0, 0.5], ["Te", "6c", 0, 0, 0.234]], "relaxed_in": "r²SCAN+rVV10", "starting_structure": "a guess, made by putting other elements into another crystal's structure, with its cell estimated from like compounds, by learned potentials and a fit to DFT's volumes"}, "values": {"band_gap_eV": 0.36, "gap_type": "indirect", "valence_top_at": "Γ", "conduction_bottom_at": "near k = (0.33, 0.33, 0)", "least_direct_gap_eV": 0.98, "least_direct_gap_at": "zone-boundary point k = (0, 0, 1.5)", "band_gap_with_spin_orbit_eV": null}, "ground_state": {"method": "r²SCAN+rVV10", "program": "our DFT code", "energy_above_hull_meV_per_atom": 1, "band_gap_eV": 0.0, "band_gap_with_spin_orbit_eV": 0.0, "magnetic_order": "ferromagnetic", "kind_of_order_is_decided_in_this_method": false}, "notes_on_the_results": {"notes": ["Both edges belong to the majority spin.", "The remaining notes are on the crystal's structure and ground state.", "The magnetic order is undecided, since the lowest states are too close to rank with confidence."]}, "run_times": {"this_property": ["Our DFT code, HSE06 single point with band energies, 3 runs (4 atoms, 108 k-points, spin-polarised): from 2.8 min to 3.2 min (both of those: bands at 6 k-points) on 16 vCPUs (Intel Xeon), summing to 9.1 min.", "Our DFT code, PBEsol+U single point, 2 runs (4 atoms, 25 k-points, spin-polarised): 6 to 27 s each on 4 vCPUs (Intel Xeon).", "Our DFT code, PBEsol+U search for the lowest filling of the orbitals (4 atoms, 25 k-points, spin-polarised, light settings): 89 s on 4 vCPUs (Intel Xeon).", "Together these used 2.6 vCPU-hours."]}}